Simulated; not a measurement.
{"formula": "TiNi3", "space_group": "P6_3/mmc", "property": "relaxed structure and ground state", "method": {"name": "AM05", "program": "VASP 6.6.1", "in_general": "The crystal is relaxed with density functional theory in VASP, a plane-wave PAW code, using AM05, a GGA functional, with spin. DFT starts from a learned potential's guess (PET-MAD or PET-OMat) where that lies near the starting structure, and from the starting structure too where the guess goes far. A few collinear magnetic orders are tried wherever a moment survives, and the relaxation keeps the starting symmetry unless such an order lowers it. All this is at 0 K, for perfectly ordered crystals, without zero-point energy, spin–orbit coupling, a Hubbard U or long-range dispersion forces. VASP gives the energies, forces and stresses, and our own optimiser moves the atoms and the cell, with the stress corrected for the finite cutoff."}, "values": {"volume_Å3_per_atom": 11.25, "density_g_per_cm3": 8.26, "formation_energy_eV_per_atom": -0.509, "band_gap_eV": 0.0, "magnetic_order": "none"}, "structure": {"cell": {"a": 5.032, "c": 8.208}, "sites": [["Ti", "2a", 0, 0, 0], ["Ti", "2c", "1/3", "2/3", 0.25], ["Ni", "6g", 0.5, 0, 0], ["Ni", "6h", 0.828, 0.656, 0.25]], "relaxed_in": "AM05", "starting_structure": "a measured one from the Crystallography Open Database", "before_relaxation": {"space_group": "P6_3/mmc", "cell": {"a": 5.096, "c": 8.304}, "sites": [["Ti", "2a", 0, 0, 0], ["Ti", "2c", "1/3", "2/3", 0.25], ["Ni", "6g", 0.5, 0, 0], ["Ni", "6h", 0.8334, 0.6668, 0.25]]}}, "measured": ["Measured at an unlisted temperature: a = 5.096 Å and c = 8.304 Å (Zeitschrift für Kristallographie 101, 78, 1939; COD 1010452). Cells that old were often given in kX units, and so may be 0.2% too short. The relaxed volume is 3.6% smaller. In the measured cell, the relaxed fractional coordinates put every atom within 0.05 Å of its measured place."], "notes_on_the_results": {"notes": ["Relaxed TiNi₃: space group P6_3/mmc, 16 atoms in the primitive cell, 11.25 Å³ per atom, 8.26 g/cm³", "Neighbours: Ti1 has 12 Ni (6 at 2.52 and 6 at 2.54 Å) [cuboctahedron]. Ti2 has 12 Ni (6 at 2.51 and 6 at 2.52 Å) [anticuboctahedron]. Ni1 has 8 Ni (4 at 2.50 and 4 at 2.52 Å) and 4 Ti (2 at 2.51 and 2 at 2.52 Å) [cuboctahedron]. Ni2 has 8 Ni (2 at 2.44, 4 at 2.50 and 2 at 2.60 Å) and 4 Ti (2 at 2.52 and 2 at 2.54 Å) [anticuboctahedron]. The shortest Ti–Ti distance is 3.56 Å.", "Formation energy: −0.509 eV per atom, from ω-Ti (space group P6/mmm; AM05 puts this form 16 meV per atom lower than hcp Ti) and ferromagnetic fcc Ni (space group Fm-3m).", "Magnetism: no moments. No lower state came from starting with parallel spins.", "Band gap (AM05): none, as the valence and conduction bands overlap, by at least 0.59 eV. The density of states at the Fermi level, averaged over about 0.1 eV, is 0.18 per eV per atom."]}, "run_times": {"this_calculation": ["VASP, AM05 single point, 4 runs (16 atoms): from 2.9 min (196 k-points, light settings) to 4.5 min (320 k-points) on 32 vCPUs, summing to 14 min.", "The learned potential PET-OMat, finite-difference Hessian to precondition DFT's relaxation (16 atoms): 10 s on 4 vCPUs (Intel Xeon).", "VASP, AM05 relaxation (16 atoms, 144 k-points, 5 steps): 12 min on 32 vCPUs (AMD EPYC).", "VASP, AM05 single point with band energies (16 atoms, 320 k-points, bands at 308 k-points): 17 min on 32 vCPUs (Intel Xeon).", "Together these used 23 vCPU-hours."]}}